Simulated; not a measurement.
{"property": "how strain changes a hop's barrier", "host": "4H-SiC", "formula": "SiC", "defect": "Sn on a site of Si paired with a vacancy of Si", "symbol": "Sn_Si–v_Si", "method": "Plane-wave PAW DFT, in a supercell of 160 sites with one k-point away from Γ, Gaussian smearing of 0.01 eV and no symmetry, at 0 K and without vibrations, dispersion or spin–orbit coupling. The starts are the lowest form and the highest saddle of the lowest path for long-range travel that a search with elastic bands had found in r²SCAN, without strain and with an older build. That path keeps the vacancy within 4.4 Å of the guest. r²SCAN relaxed the atoms to 0.005 eV/Å without strain, and to 0.01 at each strain of the series. The saddle, to twice those forces, came from a minimum-mode search that tested its curvature and order once but not its ends, and was mostly followed by relaxations across that mode and our own Newton steps along it. HSE06 and PBEsol each moved the atoms again, without strain. Each method has its own lattice and elastic constants, and its cutoff's middle is 450 eV in r²SCAN, 390 eV in HSE06 and 390 eV in PBEsol. Each relaxed cell was searched for lower electronic states, with an open shell's net spin held. A strained one starts from the unstrained structure and magnetic order, so another form may come lower under strain. Dipoles come from the stress less the perfect supercell's, averaged over the defect's own symmetry. Charged formation energies have Kumagai and Oba's correction, with r²SCAN's static permittivity and its slope in the strain. Their dipoles take the band edge's own slope, in place of the program's estimated offset. A barrier is a plain difference of energies.", "known_error": "This kind missed its check against measurements. The main methods missed five measured migration volumes, all small, by 93% of their mean size on average. Only one was in a host with a gap, germanium, where r²SCAN has the right sign but over twice the size. No saddle's anisotropy was checked. A migration volume can depend on the supercell's size, mostly in oxides and Ge. In r²SCAN a larger supercell changed 13 of 77 migration volumes by over 10% and 0.5 Å³, with a median of 19% among those. Ten of them were among the 32 in oxides, and two among the five in Ge.", "definitions": "Strain and stress are positive in tension. The conventional cell's a lies along x and its b in the plane of x and y, and tensors are listed as xx, yy, zz, yz, xz and xy. The elastic dipole is minus the formation energy's slope in the strain, with the atoms' chemical potentials fixed. The relaxation volume is that energy's slope in the pressure, where 1 Å³ is 6.24 meV/GPa. It's the crystal's change of volume at a fixed number of sites. An atom's listed neighbours are only its nearest, and may leave out bonds that are over about a tenth longer. So these volumes and the series leave out the new site that a vacancy's atom may take elsewhere, which its formation volume and enthalpy would include. A charged defect's values depend on where its electrons go, and have the Fermi level tied to the valence band's top unless they name the conduction band. Where a strain splits either edge, dipoles and slopes take its mean. The barrier is the saddle's energy over the lowest form's, which needn't lie beside it, and leaves out the defect's formation. The migration dipole is the saddle's less the mean over the lowest form's orientations, and a positive migration volume means that pressure raises the barrier. Under biaxial strain the crystal is a film on the named plane with a free face, and under uniaxial stress a bar along the named direction with free sides, both by linear elasticity. Slopes are for the printed orientation under each equivalent plane or direction. The series takes at each sign the one that lowers the energy most, as if the defect could turn, and does so for the form and the saddle separately, so it gives the easiest copy of this hop, which needn't be enough for long-range travel. The barrier's slopes hold only while a strain splits the lowest form's orientations by less than kT.", "notes": ["Another saddle on the path lay within 0.15 eV of this one, and could become the highest under strain.", "Another form lay within 0.15 eV of the lowest, and could fall below it under strain.", "This charge needn't be the stable one at a given Fermi level.", "Without strain, one such path runs only within one plane, or any equivalent one, and the search found none as low that spreads further.", "All the methods share a supercell and k-point that needn't have the host's symmetry. Where an unpaired electron has nearly equal orbitals to choose from, that can pick one or turn the dipole."], "host_crystal": {"space_group": "P6_3mc", "a_b_c_Å": {"r²SCAN": [3.078, 3.078, 10.077], "HSE06": [3.073, 3.073, 10.056], "PBEsol": [3.078, 3.078, 10.075]}, "volume_per_atom_Å3": {"r²SCAN": 10.33, "HSE06": 10.28, "PBEsol": 10.33}, "bulk_modulus_GPa": {"r²SCAN": 227, "HSE06": 233, "PBEsol": 222}, "elastic_constants_in_r²SCAN_GPa": {"C11": 524, "C12": 108, "C13": 51, "C33": 573, "C44": 172, "C66": 208}, "band_gap_eV": {"r²SCAN": 2.61, "HSE06": 3.15, "PBEsol": 2.12}, "gap_under_pressure_meV_per_GPa": {"r²SCAN": 2.2, "HSE06": 2.4, "PBEsol": 1.1}}, "lowest_form": {"charge": -2, "net_spin_μB": 2, "structure_in_r²SCAN": {"point_group_within_0.04_Å": "m", "in_words": "One Sn has 4 C at 2.09 Å, and lies on a site of Si, which in the perfect crystal has 4 neighbours at a mean 1.89 Å. A site of Si, which in the perfect crystal has 4 neighbours at a mean 1.89 Å, is empty, with 4 C at 2.04 to 2.08 Å from its middle. The largest moments, in μB, are 0.52 on C, 0.48 on C and 0.23 on C.", "nearest_atoms_Å": ["Sn -1.53 0.89 -1.25", "C 1.51 -0.88 3.29", "C 3.20 -1.85 0.56", "C 1.53 1.07 0.56", "C -0.17 -1.86 0.56", "C -3.24 1.87 -1.96", "C 0.16 1.87 -1.98", "C -1.55 -1.07 -1.98", "C -1.55 0.89 0.84"]}, "Bader_charges_and_volumes_in_r²SCAN": "Sn +1.60 e and 13.5 Å³; the perfect host's C -2.89 e and 16.4 Å³; the perfect host's Si +2.89 e and 4.2 Å³", "elastic_dipole_eV": {"r²SCAN": [14.0, 14.4, 27.1, 0.5, -0.8, 0.4], "HSE06": [14.5, 15.0, 27.2, 0.5, -0.8, 0.4], "PBEsol": [13.0, 12.7, 25.3, -0.5, -1.1, 0.8]}, "relaxation_volume_Å3": {"r²SCAN": 13.1, "HSE06": 13.1, "PBEsol": 12.3}, "relaxation_volume_with_the_Fermi_level_at_the_conduction_band_Å3": {"r²SCAN": 12.4, "HSE06": 12.3, "PBEsol": 11.9}}, "saddle": {"charge": -2, "net_spin_μB": 2, "structure_in_r²SCAN": {"point_group_within_0.04_Å": "1", "in_words": "One Sn has 4 C at 2.07 to 2.13 Å, and lies on a site of Si, which in the perfect crystal has 4 neighbours at a mean 1.89 Å. One Si lies between the sites, with 1 C at 1.76 Å. A site of Si, which in the perfect crystal has 4 neighbours at a mean 1.89 Å, is empty, with 4 C at 1.92 to 2.08 Å from its middle. A site of Si, which in the perfect crystal has 4 neighbours at a mean 1.89 Å, is empty, with 4 C at 1.85 to 2.09 Å from its middle. The host's other largest moves are C by 0.31 Å. The largest moments, in μB, are 0.52 on C, 0.47 on C and 0.22 on C.", "nearest_atoms_Å": ["Si 0.39 -0.72 -0.42", "Sn -1.13 1.38 1.78", "C 0.39 0.74 -1.41", "C -1.02 -0.59 1.15", "C 1.77 -2.15 -1.28", "C 1.79 -0.37 1.25", "C -1.05 -2.19 -1.31", "C 3.60 0.68 -1.37", "C 0.53 2.45 1.13", "C -2.86 0.67 -1.39", "C -2.84 2.41 1.14", "C -1.16 1.44 3.91"]}, "Bader_charges_and_volumes_in_r²SCAN": "Sn +1.60 e and 13.7 Å³; Si +2.62 e and 5.4 Å³", "elastic_dipole_eV": {"r²SCAN": [-1.0, 26.8, 24.9, -5.5, 1.3, 0.9], "HSE06": [-1.3, 27.4, 24.9, -5.6, 1.3, 0.8], "PBEsol": [-2.4, 23.5, 23.4, -4.9, 1.3, 1.1]}, "relaxation_volume_Å3": {"r²SCAN": 12.0, "HSE06": 11.8, "PBEsol": 10.7}, "relaxation_volume_with_the_Fermi_level_at_the_conduction_band_Å3": {"r²SCAN": 11.2, "HSE06": 11.0, "PBEsol": 10.4}}, "hop": {"largest_moves_between_its_ends": "Si by (-3.0, -0.1, 0.0) Å", "barrier_eV": {"r²SCAN": 2.99, "HSE06": 2.99, "PBEsol": 2.72}, "migration_dipole_eV": {"r²SCAN": [-15.3, 12.6, -2.3, -5.5, 1.3, 0.9], "HSE06": [-16.1, 12.6, -2.3, -5.6, 1.3, 0.8], "PBEsol": [-15.3, 10.6, -1.9, -4.9, 1.3, 1.1]}, "migration_volume_Å3": {"r²SCAN": -1.2, "HSE06": -1.3, "PBEsol": -1.6}, "slopes_of_the_barrier": {"meV_per_%_of_biaxial_strain": {"(0 0 1)": {"r²SCAN": 23, "HSE06": 31, "PBEsol": 43}}, "meV_per_%_of_strain_under_uniaxial_stress": {"[1 0 0]": {"r²SCAN": 176, "HSE06": 185, "PBEsol": 174}, "[1 1 0]": {"r²SCAN": -83, "HSE06": -83, "PBEsol": -73}, "[0 1 0]": {"r²SCAN": -66, "HSE06": -66, "PBEsol": -51}}}, "classical_rates_with_an_assumed_prefactor_of_1e13_per_s": {"at_400_°C": {"log10_of_hops_per_s": {"r²SCAN": -9.4, "HSE06": -9.4, "PBEsol": -7.4}, "factor_at_1_GPa_of_pressure": {"r²SCAN": 1.1, "HSE06": 1.2, "PBEsol": 1.2}, "range_of_the_methods_in_decades": 2.0}, "at_1000_°C": {"log10_of_hops_per_s": {"r²SCAN": 1.2, "HSE06": 1.2, "PBEsol": 2.2}, "factor_at_1_GPa_of_pressure": {"r²SCAN": 1.1, "HSE06": 1.1, "PBEsol": 1.1}, "range_of_the_methods_in_decades": 1.1}}}, "agreement_of_the_methods": "Each of the defect's volumes and slopes has 3 methods. Of the 9 that aren't close to zero, they agree on every sign, and their range is a median 10% of the largest size.", "series_in_r²SCAN": {"hydrostatic_pressure": {"volume_change_%": [-1.5, 0.0, 1.5], "pressure_GPa": [3.51, 0.0, -3.3], "lowest_form": {"mean_distance_from_Sn_to_its_4_nearest_C_Å": [2.08, 2.089, 2.099], "mean_distance_from_an_empty_site_of_Si_to_its_neighbours_Å": [2.035, 2.062, 2.089]}, "saddle": {"mean_distance_from_Sn_to_its_4_nearest_C_Å": [2.086, 2.096, 2.105], "mean_distance_from_an_empty_site_of_Si_to_its_neighbours_less_any_that_has_left_its_site_Å": [1.964, 1.982, 2.001]}, "barrier_eV": [2.967, 2.993, 3.017]}, "biaxial_strain_on_(0 0 1)": {"strain_%": [-2.0, -1.0, 0.0, 1.0, 2.0], "stress_GPa": [-13.58, -6.51, 0.0, 5.98, 11.45], "volume_change_per_unit_strain": 1.82, "lowest_form": {"mean_distance_from_Sn_to_its_4_nearest_C_Å": [2.067, 2.078, 2.089, 2.101, 2.113], "mean_distance_from_an_empty_site_of_Si_to_its_neighbours_Å": [1.989, 2.026, 2.062, 2.097, 2.132]}, "saddle": {"mean_distance_from_Sn_to_its_4_nearest_C_Å": [2.072, 2.084, 2.096, 2.108, 2.12], "mean_distance_from_an_empty_site_of_Si_to_its_neighbours_less_any_that_has_left_its_site_Å": [1.933, 1.958, 1.982, 2.007, 2.033]}, "barrier_eV": [2.952, 2.972, 2.993, 3.017, 3.042]}, "uniaxial_stress_along_[1 0 0]_unless_another_is_named": {"strain_%": [-1.0, 0.0, 1.0], "stress_GPa": [-5.12, 0.0, 4.86], "volume_change_per_unit_strain": 0.73, "lowest_form": {"direction": ["[1 0 0]", null, "[1 1 0]"], "mean_distance_from_Sn_to_its_4_nearest_C_Å": [2.085, 2.089, 2.094], "mean_distance_from_an_empty_site_of_Si_to_its_neighbours_Å": [2.047, 2.062, 2.077]}, "saddle": {"direction": ["[1 0 0]", null, "[1 1 0]"], "mean_distance_from_Sn_to_its_4_nearest_C_Å": [2.092, 2.096, 2.101], "mean_distance_from_an_empty_site_of_Si_to_its_neighbours_less_any_that_has_left_its_site_Å": [1.972, 1.982, 1.992]}, "barrier_eV": [2.816, 2.993, 2.915]}}, "run_times": ["r²SCAN relaxation and search for lower states of the perfect supercell, in the DFT code (160 atoms): 68 s on 8 vCPUs (AMD EPYC).", "r²SCAN relaxation and search for lower states, in the DFT code (159 atoms): 566 s on 8 vCPUs (Intel Xeon).", "r²SCAN relaxations and searches for lower states under strain of the perfect supercell, in the DFT code, 4 runs (160 atoms): 89 to 167 s each on 8 vCPUs (AMD EPYC).", "r²SCAN relaxations and searches for lower states under strain, in the DFT code (159 atoms): 842 s on 8 vCPUs (AMD EPYC).", "r²SCAN saddle search and search for lower states, in the DFT code (159 atoms): 867 s on 8 vCPUs (AMD EPYC).", "r²SCAN saddle searches and searches for lower states under strain, in the DFT code (159 atoms): 1,123 s on 8 vCPUs (Intel Xeon).", "HSE06 relaxation and search for lower states of the perfect supercell, in the DFT code (160 atoms): 23 s on one H100.", "HSE06 relaxation and search for lower states, in the DFT code (159 atoms): 36 s on one H200.", "HSE06 saddle search and search for lower states, in the DFT code (159 atoms): 28 s on one H200.", "PBEsol relaxation and search for lower states of the perfect supercell, in the DFT code (160 atoms): 33 s on 8 vCPUs (AMD EPYC).", "PBEsol relaxation and search for lower states, in the DFT code (159 atoms): 94 s on 8 vCPUs (AMD EPYC).", "PBEsol saddle search and search for lower states, in the DFT code (159 atoms): 267 s on 8 vCPUs (Intel Xeon)."]}